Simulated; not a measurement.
{"material": "amorphous SiO₂/largely crystalline HfO₂ with an oxide layer of 75% B and 25% Ti", "family": "dipole layers between amorphous silica and largely crystalline hafnia", "design": {"dopant": "B", "codopant": "Ti", "share": 25}, "added_cations_1e14_per_cm2": {"B": 5.44, "Ti": 1.81}, "method": "Learned potentials made this structure. NEP89 quenched the two films, and PET-MAD relaxed them, and then, with every mass set to 25 u, melted the middle of the stack at 5000 K, held it at 3200 K for 4.5 ps, cooled it to 1400 K in 9 ps and then to 100 K, and relaxed it. r²SCAN at 500 eV (PAW, Γ point, dipole correction) then relaxed it for up to 12 steps, towards 0.12 eV/Å. Atoms tagged 0 stayed where the potentials put them, and those tagged 2 moved as one body. The undoped stacks' and crystalline oxides' values were calculated beforehand in the DFT code, with the same PAW files. A threshold shift is the vacuum step of a blank, which is the same stack with a layer of HfO₂, less this stack's.", "check_against_measurements": "This method missed its check: for six elements, differences between mean shifts were 0.32 V off, where 0.25 was allowed and predicting no change gives 0.44. That supports a large change's direction, and not its size. The other quantities are unchecked. No measured shift was compared for B. Measured with Ti alone, in other stacks: about +0.25 V for 1 nm of its oxide (Maeng et al., Applied Physics Letters 96, 082905, 2010).", "limits": "There is no silicon channel, gate metal or fixed charge, and the layer was put at the interface by hand. The potentials have no explicit long-range electrostatics. PET-MAD's energies favour large dipoles more than r²SCAN's do, so it probably exaggerates differences between layers. The slab's free faces can set its gap. The melt's height is fixed by an assumed volume for each oxide, which the added thickness mostly repeats.", "note": "This is one small glass. Its step scatters from glass to glass by 0.6 to 1.2 V, depending on the layer, so only the mean of many is a prediction. A state's shares are as the DFT code divides it among the atoms, and another division would give other shares.", "zero_of_the_shifts": "The blank only adds HfO₂ to HfO₂, which should shift nothing, yet its vacuum step lies 0.26 ± 0.05 V from that of the stack with no layer, for an unknown cause. So the zero of these shifts is unsure by about that much, and those from the blank were mostly more negative than the measured ones. This layer's mean shift is negative from the blank and positive from the stack with no layer, so the calculation doesn't show which way it moves a threshold.", "threshold_shift_of_all_cells_V": {"mean": -0.088, "standard_error": 0.072, "cells": 128, "mean_from_the_stack_with_no_layer": 0.177}, "r2SCAN": {"vacuum_step_hafnia_less_silica_eV": -2.101, "slab_gap_eV": 3.821, "highest_filled_state_shares": {"O": 0.95, "Si": 0.0, "Hf": 0.05, "B": 0.0, "Ti": 0.0}, "lowest_empty_state_shares": {"O": 0.21, "Si": 0.01, "Hf": 0.01, "B": 0.01, "Ti": 0.76}, "threshold_shift_V": 0.601, "largest_force_left_eV_per_angstrom": 0.086, "dopants": {"B": {"effective_coordination_number": 2.91, "oxygen_bond_angstrom": 1.368, "share_of_its_oxygens_on_Si": 0.24, "share_of_its_oxygens_on_Hf": 0.65}, "Ti": {"effective_coordination_number": 3.87, "oxygen_bond_angstrom": 1.824, "share_of_its_oxygens_on_Si": 0.5, "share_of_its_oxygens_on_Hf": 0.25}}, "Si_O_Si_bridges": 42, "oxygens_on_one_Si": 12, "O_O_bonds": 0}, "structure_from_the_learned_potentials": {"cell_angstrom": [10.5, 10.5, 29.0], "elements": "O Si O O O O Si O O O Si O O O Si O O Si O Si O Si O O O Si O Si Si O Si Si O O O O Si O O O O O Si O O O O O Si Si Si Si O O O O O O O O Si O O Si Si Si O O Si O Si O O Hf O Hf Hf Hf Hf O Hf O Hf Hf O O Hf O Hf O Hf O Hf O O Hf O O O Hf O Hf O O O O O O O O O O Hf O O O O O O O O O O O Hf Hf Hf O Hf O O Hf O O O O Hf O Hf O Hf O O O O B O O O O B Ti B O B O O O Ti O O O O B B", "tags": "010100001001101001000101011101000010001111011110110101011011111010010011112211221221121212112222111112212221122121222111122212211112121112222121111111111111111111111", "positions_angstrom": [[2.121, 7.28, 5.382], [6.091, 8.393, 10.088], [10.264, 1.556, 8.116], [6.348, 5.413, 18.294], [2.691, 8.242, 7.871], [8.355, 8.876, 6.936], [4.831, 10.38, 6.265], [0.05, 10.174, 6.156], [5.499, 2.088, 12.404], [6.27, 8.581, 8.504], [0.687, 0.964, 6.893], [2.915, 6.796, 12.163], [1.426, 2.501, 10.076], [10.127, 7.461, 5.753], [1.733, 7.676, 11.502], [0.096, 8.623, 8.168], [5.405, 4.219, 6.531], [5.851, 5.419, 10.254], [1.073, 3.748, 7.721], [0.381, 2.865, 8.876], [3.674, 9.359, 5.687], [1.697, 2.824, 11.649], [3.021, 3.514, 5.858], [7.1, 9.371, 10.885], [0.8, 4.905, 5.398], [8.424, 2.352, 15.997], [7.036, 4.347, 10.079], [4.204, 1.4, 13.1], [0.868, 6.426, 5.965], [4.7, 5.012, 11.343], [1.425, 3.586, 6.146], [3.498, 0.993, 8.488], [4.831, 1.484, 5.791], [4.603, 10.494, 7.858], [7.44, 0.37, 12.976], [6.742, 6.724, 6.774], [9.913, 8.779, 6.706], [4.023, 2.496, 8.09], [3.426, 0.623, 10.05], [1.549, 3.157, 14.57], [8.864, 8.718, 12.746], [7.948, 2.238, 11.212], [6.857, 8.356, 7.018], [2.164, 9.226, 11.397], [2.09, 4.397, 11.733], [9.614, 3.616, 9.619], [6.421, 6.892, 10.604], [1.055, 6.288, 7.584], [3.38, 5.242, 12.278], [7.097, 1.882, 12.549], [1.317, 7.613, 8.474], [8.394, 3.717, 10.691], [0.813, 2.128, 5.743], [0.4, 7.552, 12.404], [2.126, 0.716, 7.635], [4.202, 10.377, 12.521], [2.912, 2.067, 12.383], [6.137, 9.443, 6.022], [9.658, 2.242, 14.952], [1.403, 7.17, 10.007], [3.615, 9.887, 11.099], [0.361, 2.358, 12.496], [1.455, 8.974, 15.475], [5.452, 5.758, 7.145], [7.374, 9.341, 12.485], [3.242, 7.932, 6.353], [4.287, 6.706, 6.538], [4.556, 8.757, 10.45], [4.372, 2.923, 6.547], [5.309, 5.519, 8.751], [0.478, 2.031, 14.093], [6.786, 5.812, 13.982], [7.876, 3.888, 16.166], [4.091, 1.583, 16.738], [2.635, 3.49, 21.597], [4.386, 4.904, 22.083], [8.139, 5.24, 17.635], [9.704, 0.577, 18.558], [4.385, 10.152, 22.097], [6.14, 6.016, 21.803], [2.863, 8.276, 16.622], [9.634, 3.486, 21.601], [0.885, 4.902, 22.083], [2.468, 6.442, 19.488], [10.006, 6.44, 17.315], [2.635, 0.764, 21.801], [9.76, 8.072, 19.723], [4.384, 8.778, 23.568], [9.091, 8.358, 16.365], [7.881, 3.529, 23.556], [6.226, 7.469, 14.923], [1.159, 0.587, 14.398], [9.636, 2.236, 23.185], [2.635, 8.738, 21.613], [4.382, 3.532, 23.554], [0.886, 10.15, 22.097], [4.41, 10.299, 19.972], [3.125, 3.467, 16.71], [9.831, 9.951, 15.387], [1.562, 3.043, 18.309], [2.758, 8.368, 18.665], [7.887, 4.902, 22.087], [0.885, 6.336, 23.614], [3.336, 10.238, 17.084], [4.386, 1.093, 23.614], [6.132, 3.492, 21.599], [6.133, 8.74, 21.614], [0.674, 4.389, 16.986], [8.086, 10.24, 19.922], [0.886, 1.092, 23.615], [0.888, 3.531, 23.554], [8.145, 6.955, 19.491], [2.636, 7.483, 23.192], [5.711, 1.145, 17.728], [7.891, 6.336, 23.617], [9.635, 0.759, 21.806], [6.138, 0.764, 21.803], [0.708, 10.093, 19.991], [1.588, 4.612, 19.567], [10.354, 2.467, 19.576], [10.074, 9.023, 18.002], [9.637, 6.014, 21.799], [9.634, 8.736, 21.612], [4.385, 6.337, 23.612], [6.213, 10.254, 19.017], [7.884, 10.15, 22.099], [6.136, 2.24, 23.184], [8.683, 4.263, 19.579], [2.549, 10.421, 19.07], [7.288, 9.222, 15.433], [4.221, 1.473, 14.723], [2.636, 2.241, 23.183], [7.955, 10.095, 17.398], [2.634, 6.016, 21.798], [4.335, 5.96, 20.025], [9.738, 5.05, 14.463], [6.092, 6.847, 19.569], [7.886, 1.091, 23.618], [9.637, 7.482, 23.192], [0.886, 8.778, 23.568], [6.137, 7.485, 23.194], [5.813, 8.427, 18.482], [7.881, 8.776, 23.57], [3.174, 1.876, 18.684], [7.361, 1.151, 15.624], [9.857, 7.942, 13.161], [3.598, 4.85, 13.864], [4.416, 7.544, 15.702], [8.716, 4.689, 11.96], [0.76, 7.031, 20.196], [0.65, 10.024, 15.105], [2.421, 4.479, 15.245], [0.702, 5.737, 17.208], [8.947, 2.029, 17.484], [0.03, 6.106, 14.597], [6.265, 8.427, 13.201], [1.336, 6.049, 14.911], [7.512, 2.952, 13.693], [8.105, 4.656, 13.684], [1.015, 1.027, 17.829], [9.846, 7.398, 14.483], [1.948, 6.376, 17.4], [7.661, 6.867, 16.392], [9.538, 3.395, 20.128], [7.482, 10.403, 16.119]]}, "structure_after_r2SCAN": {"cell_angstrom": [10.5, 10.5, 29.0], "elements": "O Si O O O O Si O O O Si O O O Si O O Si O Si O Si O O O Si O Si Si O Si Si O O O O Si O O O O O Si O O O O O Si Si Si Si O O O O O O O O Si O O Si Si Si O O Si O Si O O Hf O Hf Hf Hf Hf O Hf O Hf Hf O O Hf O Hf O Hf O Hf O O Hf O O O Hf O Hf O O O O O O O O O O Hf O O O O O O O O O O O Hf Hf Hf O Hf O O Hf O O O O Hf O Hf O Hf O O O O B O O O O B Ti B O B O O O Ti O O O O B B", "tags": "010100001001101001000101011101000010001111011110110101011011111010010011112211221221121212112222111112212221122121222111122212211112121112222121111111111111111111111", "positions_angstrom": [[2.121, 7.28, 5.382], [6.216, 8.454, 10.099], [10.264, 1.556, 8.116], [6.969, 5.634, 18.295], [2.691, 8.242, 7.871], [8.355, 8.876, 6.936], [4.831, 10.38, 6.265], [0.05, 10.174, 6.156], [5.715, 2.094, 12.257], [6.27, 8.581, 8.504], [0.687, 0.964, 6.893], [3.136, 6.89, 12.058], [1.495, 2.541, 10.032], [10.127, 7.461, 5.753], [1.885, 7.705, 11.453], [0.096, 8.623, 8.168], [5.405, 4.219, 6.531], [5.97, 5.472, 10.204], [1.073, 3.748, 7.721], [0.381, 2.865, 8.876], [3.674, 9.359, 5.687], [1.887, 2.956, 11.552], [3.021, 3.514, 5.858], [7.317, 9.395, 10.83], [0.8, 4.905, 5.398], [8.786, 2.535, 15.96], [7.178, 4.439, 10.012], [4.399, 1.541, 13.019], [0.868, 6.426, 5.965], [4.888, 5.018, 11.325], [1.425, 3.586, 6.146], [3.498, 0.993, 8.488], [4.831, 1.484, 5.791], [4.603, 10.494, 7.858], [7.701, 0.464, 12.912], [6.742, 6.724, 6.774], [9.913, 8.779, 6.706], [4.023, 2.496, 8.09], [3.47, 0.665, 10.059], [1.838, 3.334, 14.585], [9.167, 8.857, 12.681], [8.142, 2.337, 11.17], [6.857, 8.356, 7.018], [2.265, 9.265, 11.376], [2.26, 4.532, 11.619], [9.702, 3.722, 9.584], [6.522, 6.941, 10.578], [1.055, 6.288, 7.584], [3.562, 5.333, 12.192], [7.304, 1.965, 12.499], [1.317, 7.613, 8.474], [8.514, 3.832, 10.666], [0.813, 2.128, 5.743], [0.597, 7.512, 12.398], [2.126, 0.716, 7.635], [4.242, 10.488, 12.558], [3.146, 2.272, 12.293], [6.137, 9.443, 6.022], [9.962, 2.409, 14.872], [1.463, 7.181, 9.998], [3.707, 9.96, 11.126], [0.593, 2.545, 12.468], [1.929, 9.188, 15.336], [5.452, 5.758, 7.145], [7.661, 9.438, 12.416], [3.242, 7.932, 6.353], [4.287, 6.706, 6.538], [4.722, 8.872, 10.535], [4.372, 2.923, 6.547], [5.309, 5.519, 8.751], [0.798, 2.219, 14.04], [7.109, 5.928, 14.03], [8.253, 4.082, 16.04], [4.566, 1.839, 16.641], [3.279, 3.863, 21.507], [5.029, 5.277, 21.993], [8.69, 5.4, 17.513], [10.277, 0.878, 18.462], [5.029, 10.524, 22.006], [6.784, 6.389, 21.712], [3.318, 8.53, 16.526], [10.278, 3.859, 21.511], [1.529, 5.274, 21.993], [3.072, 6.729, 19.404], [10.494, 6.717, 17.302], [3.279, 1.137, 21.71], [10.383, 8.368, 19.665], [5.028, 9.15, 23.478], [9.54, 8.576, 16.367], [8.525, 3.901, 23.465], [6.664, 7.623, 14.935], [1.527, 0.788, 14.279], [10.28, 2.608, 23.095], [3.278, 9.111, 21.523], [5.026, 3.905, 23.464], [1.53, 10.522, 22.006], [5.011, 10.606, 19.89], [3.561, 3.718, 16.639], [10.27, 10.109, 15.309], [2.125, 3.328, 18.257], [3.355, 8.632, 18.571], [8.531, 5.275, 21.996], [1.529, 6.709, 23.524], [3.808, 10.499, 16.973], [5.03, 1.466, 23.523], [6.776, 3.864, 21.509], [6.777, 9.112, 21.523], [1.129, 4.666, 16.984], [8.703, 10.603, 19.846], [1.53, 1.464, 23.524], [1.532, 3.903, 23.463], [8.734, 7.308, 19.526], [3.28, 7.856, 23.102], [6.193, 1.377, 17.626], [8.535, 6.708, 23.526], [10.279, 1.132, 21.715], [6.781, 1.137, 21.712], [1.327, 10.441, 19.894], [2.136, 4.925, 19.52], [10.905, 2.766, 19.49], [10.628, 9.315, 17.934], [10.28, 6.387, 21.708], [10.277, 9.108, 21.521], [5.029, 6.71, 23.522], [6.812, 10.562, 18.94], [8.528, 10.522, 22.008], [6.78, 2.612, 23.093], [9.284, 4.6, 19.515], [3.165, 10.681, 18.991], [7.718, 9.386, 15.422], [4.532, 1.708, 14.629], [3.28, 2.613, 23.092], [8.464, 10.316, 17.332], [3.278, 6.389, 21.708], [4.947, 6.254, 19.936], [10.052, 5.215, 14.356], [6.715, 7.136, 19.503], [8.53, 1.463, 23.528], [10.281, 7.855, 23.102], [1.53, 9.15, 23.478], [6.781, 7.858, 23.104], [6.413, 8.723, 18.434], [8.525, 9.149, 23.479], [3.725, 2.14, 18.614], [7.753, 1.321, 15.578], [10.109, 8.043, 13.137], [3.828, 4.995, 13.776], [4.865, 7.709, 15.706], [8.853, 4.795, 11.934], [1.421, 7.389, 20.157], [1.079, 10.204, 14.986], [2.736, 4.674, 15.198], [1.191, 6.024, 17.156], [9.348, 2.305, 17.453], [0.328, 6.271, 14.54], [6.59, 8.542, 13.208], [1.626, 6.23, 14.901], [7.66, 3.054, 13.644], [8.37, 4.73, 13.691], [1.541, 1.364, 17.687], [10.137, 7.569, 14.477], [2.433, 6.659, 17.33], [8.143, 7.043, 16.38], [10.14, 3.728, 20.054], [7.921, 10.58, 16.069]]}, "run_times": ["melt and quench of 2 cells with the learned potential PET-MAD, 64 runs (165 atoms): 2,406 to 5,073 s each on 4 vCPUs (AMD EPYC, Intel Xeon).", "r²SCAN relaxation, 128 runs (165 atoms): 118 to 1,093 s each on 16 vCPUs (AMD EPYC, Intel Xeon).", "HSE06 single point, 4 runs (165 atoms): 463 to 652 s each on 16 vCPUs (AMD EPYC, Intel Xeon)."]}